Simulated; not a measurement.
{"material": "ZnO with Cd on 25% of the cation sites, as a (0001) film at +1% biaxial strain", "series": ["ZnO with 12 X on cation sites, in a cell of 48 formula units, as a film at +1% strain: the element X changes", "ZnO with n Cd on cation sites, in a cell of 48 formula units, as a film at +1% strain: the number n changes", "ZnO with 12 Cd on cation sites, in a cell of 48 formula units, as a film: the strain changes"], "method": "Plane-wave PAW DFT in our DFT code, with static nuclei, in a neutral periodic cell of 48 formula units, Zn36Cd12O48. Structures were searched with the learned potential PET-MAD, which also proposed the steps, and relaxed on r²SCAN+rVV10's forces at the k-point (¼, ¼, ¼). Values in r²SCAN, PBEsol and LDA are each relaxed again in that functional, on its own lattice, and HSE06's are single points on the r²SCAN+rVV10 structures. Energies, gaps and charges are taken on four k-points that include Γ, after a search for lower electronic states, which also tries spin in the main method, and in the others if the gap is narrow. A gap is between the last filled and the first empty level there, a defect's included. The smooth cutoff is centred at 570 eV, or 510 eV in HSE06. The film is a bulk cell with no surfaces, whose plane is held at this strain from the same composition's stress-free wurtzite phase (positive is tensile). Its height is free. The cations are in one fixed quasi-random arrangement. Coordinations are Hoppe's effective ones, with their weighted bond lengths. The layered structure is the wurtzite's own cell, relaxed with each column's mean buckling held at zero, so it needn't be a minimum. Two cells' levels are lined up by the mean electrostatic potential at their O atoms. There is no vibrational, surface or interface energy.", "known_errors": ["The checks against measurements give mean differences, for r²SCAN+rVV10 unless another method is named. Our marks were set beforehand. A value's is in brackets, and changes between compositions or stresses have to be within 50% of their size, with 80% going the right way.", "The lattice constant a, against AlScN and GaScN films: 0.8% off on 13 values (mark 1%); the changes are 31% off; 9 of 9 go the right way. This met our marks.", "The ratio c/a, against AlScN, AlBN, GaScN and ZnMgO films: 0.9% off on 20 values (mark 1.5%); the changes are 33% off; 12 of 12 go the right way. This met our marks.", "The HSE06 gap, against AlScN, AlBN, AlYN and ZnMgO films: 12% off on 13 values (mark 10%); the changes are 39% off; 7 of 8 go the right way. This missed our marks.", "The dopant's share past which rock salt is lower than wurtzite, against where it first appears in films: 33% off on 4 values (mark 25%). This missed our marks. It's 49% against 35 to 40% in AlScN, 37% against 58% in ZnMgO, and 19% against 30% in AlCrN.", "Other dopants weren't checked, nor the effects of vacancies or strain.", "VASP's r²SCAN+rVV10 differs by 1% on 7 energies (of 339 meV per formula unit on average).", "In undoped crystals, on 33 energies (of 350 meV per formula unit on average), the differences from the RPA are 3% for r²SCAN+rVV10, 5% for r²SCAN, 9% for PBEsol, 6% for LDA and 4% for HSE06.", "A doped cell's stress-free phases are searched twice, the second time harder. So a lower form may remain.", "Another quasi-random arrangement of the dopants changed 36 energies between phases by 5% on average, and 27 meV per formula unit at most."], "energy_over_the_wurtzite_phase_meV_per_formula_unit": {"layered hexagonal (held flat)": {"r²SCAN+rVV10": 177.7, "r²SCAN": 181.9, "PBEsol": 183.0, "LDA": 196.7, "HSE06": 227.6, "methods_agree_on_the_sign": "yes"}}, "lowest_of_these": {"r²SCAN+rVV10": "wurtzite", "r²SCAN": "wurtzite", "PBEsol": "wurtzite", "LDA": "wurtzite", "HSE06": "wurtzite"}, "changes": {"from": "ZnO with Cd on 25% of the cation sites, as a (0001) film at 0% biaxial strain", "the layered hexagonal (held flat) phase's energy over the wurtzite phase's, in meV per formula unit": {"r²SCAN+rVV10": -39.5, "r²SCAN": -44.8, "PBEsol": -42.3, "LDA": -45.3, "HSE06": -59.6, "methods_agree_on_the_sign": "yes"}, "the wurtzite phase's gap, in eV": {"r²SCAN+rVV10": 0.02, "r²SCAN": 0.02, "PBEsol": 0.02, "LDA": 0.02, "HSE06": 0.02, "methods_agree_on_the_sign": "too close to tell"}, "the wurtzite phase's last filled and first empty levels, in eV": {"HSE06": [-0.04, -0.03]}}, "phases": {"wurtzite": {"search": "PET-MAD relaxed 17 starts, of which 17 kept this phase, and r²SCAN+rVV10 refined 1.", "r²SCAN+rVV10": {"a_A": 3.353, "c_A": 5.237, "c_over_a": 1.562, "mean_u": 0.3888, "least_and_most_buckling_of_a_column_A": [0.38, 0.66], "volume_per_cation_site_A3": 25.49, "by_element": {"Zn": {"coordination": 4.0, "bond_A": 1.979, "bader_charge_e": 1.29}, "Cd": {"coordination": 4.0, "bond_A": 2.184, "bader_charge_e": 1.21}, "O": {"coordination": 3.8, "bond_A": 2.01, "bader_charge_e": -1.27}}, "mean_stress_in_the_plane_GPa": 1.7}, "r²SCAN": {"a_A": 3.364, "c_A": 5.257}, "PBEsol": {"a_A": 3.354, "c_A": 5.263}, "LDA": {"a_A": 3.311, "c_A": 5.198}, "gap_eV": {"r²SCAN+rVV10": 0.78, "r²SCAN": 0.83, "PBEsol": 0.33, "LDA": 0.38, "HSE06": 2.02}}, "layered hexagonal (held flat)": {"r²SCAN+rVV10": {"a_A": 3.353, "c_A": 4.804, "c_over_a": 1.433, "mean_u": 0.5, "least_and_most_buckling_of_a_column_A": [0.0, 0.0], "volume_per_cation_site_A3": 23.38, "by_element": {"Zn": {"coordination": 3.3, "bond_A": 1.919, "bader_charge_e": 1.3}, "Cd": {"coordination": 4.2, "bond_A": 2.165, "bader_charge_e": 1.23}, "O": {"coordination": 3.3, "bond_A": 1.96, "bader_charge_e": -1.28}}, "mean_stress_in_the_plane_GPa": -12.6}, "r²SCAN": {"a_A": 3.364, "c_A": 4.91}, "PBEsol": {"a_A": 3.354, "c_A": 4.934}, "LDA": {"a_A": 3.311, "c_A": 4.844}, "gap_eV": {"r²SCAN+rVV10": 1.05, "r²SCAN": 0.99, "PBEsol": 0.5, "LDA": 0.6, "HSE06": 2.3}, "last_filled_and_first_empty_levels'_shifts_from_the_wurtzite_phase_eV": {"HSE06": [0.06, 0.35]}}}, "r²SCAN+rVV10_structure_of_the_wurtzite_phase": {"cell_A": [[10.058, 0.0, 0.0], [0.0, 11.614, 0.0], [0.0, 0.0, 10.474]], "fractional_positions": {"Zn": "0.9970 0.0058 0.9997; 0.1576 0.2526 0.0043; 0.9987 0.1637 0.2510; 0.1608 0.4128 0.2457; 0.9921 0.0034 0.5012; 0.1532 0.2536 0.4990; 0.9940 0.1671 0.7521; 0.1548 0.4143 0.7565; 0.9979 0.4979 0.9972; 0.0007 0.6694 0.2554; 0.1576 0.9219 0.2554; 0.9948 0.5007 0.5054; 0.1560 0.7529 0.5014; 0.9910 0.6637 0.7443; 0.1566 0.9192 0.7451; 0.3270 0.1746 0.2586; 0.5036 0.4103 0.2544; 0.5086 0.2480 0.4927; 0.3299 0.4940 0.0061; 0.5049 0.7451 0.9943; 0.5048 0.9230 0.2568; 0.5087 0.7510 0.5054; 0.5067 0.9149 0.7439; 0.8369 0.2504 0.9975; 0.6720 0.1619 0.2590; 0.6754 0.9981 0.5021; 0.8347 0.2494 0.5046; 0.6763 0.1618 0.7422; 0.8377 0.4149 0.7528; 0.6701 0.5033 0.9955; 0.8373 0.7492 0.9976; 0.8402 0.9186 0.2533; 0.6752 0.5020 0.5066; 0.8348 0.7512 0.5017; 0.6776 0.6706 0.7531; 0.8395 0.9156 0.7464", "Cd": "0.1551 0.7495 0.9951; 0.3329 0.9972 0.0105; 0.5064 0.2530 0.0074; 0.3327 0.9992 0.4882; 0.3265 0.1650 0.7417; 0.5055 0.4155 0.7431; 0.3345 0.6675 0.2469; 0.3279 0.4957 0.4885; 0.3309 0.6710 0.7466; 0.6738 0.9947 0.9987; 0.8386 0.4134 0.2482; 0.6704 0.6711 0.2465", "O": "0.9992 0.0032 0.1899; 0.1610 0.2479 0.1950; 0.9946 0.1654 0.4407; 0.1431 0.4120 0.4332; 0.9963 0.0064 0.6899; 0.1456 0.2565 0.6876; 0.9990 0.1688 0.9419; 0.1635 0.4161 0.9475; 0.0135 0.5112 0.1855; 0.1544 0.7613 0.2039; 0.9958 0.6634 0.4451; 0.1452 0.9136 0.4431; 0.9976 0.5000 0.6944; 0.1456 0.7564 0.6916; 0.9826 0.6539 0.9318; 0.1521 0.9265 0.9325; 0.3312 0.0046 0.2246; 0.5028 0.2426 0.2176; 0.3283 0.1871 0.4491; 0.5193 0.4138 0.4449; 0.3327 0.9806 0.6981; 0.5156 0.2374 0.6809; 0.3198 0.1763 0.9509; 0.5006 0.4318 0.9506; 0.3338 0.4823 0.1996; 0.5008 0.7703 0.1811; 0.3328 0.6845 0.4605; 0.5194 0.9109 0.4442; 0.3146 0.4898 0.6966; 0.5183 0.7516 0.6933; 0.3414 0.6579 0.9601; 0.4997 0.9036 0.9312; 0.6720 0.9992 0.2077; 0.8328 0.2339 0.1865; 0.6742 0.1626 0.4480; 0.8338 0.4138 0.4567; 0.6733 0.9968 0.6934; 0.8349 0.2525 0.6937; 0.6814 0.1710 0.9298; 0.8330 0.4148 0.9457; 0.6551 0.4932 0.1836; 0.8504 0.7598 0.1864; 0.6708 0.6653 0.4551; 0.8355 0.9139 0.4430; 0.6864 0.5093 0.6955; 0.8352 0.7540 0.6901; 0.6724 0.6679 0.9449; 0.8523 0.9078 0.9343"}}, "run_times": ["one phase's search with PET-MAD, and its r²SCAN+rVV10 relaxations in our DFT code, 2 runs (96 atoms): 112 to 155 s each on 4 vCPUs (AMD EPYC).", "one phase's r²SCAN+rVV10 relaxations in our DFT code as a clamped film, with starts and steps from PET-MAD (96 atoms): 107 s on 4 vCPUs (AMD EPYC).", "one route's r²SCAN+rVV10 relaxations and elastic bands in our DFT code, with starts and steps from PET-MAD (96 atoms): 880 s on 4 vCPUs (AMD EPYC).", "r²SCAN+rVV10 single points in our DFT code, with a search for lower electronic states and Bader charges (96 atoms): 394 s on 8 vCPUs (AMD EPYC).", "the phases, bands and saddle relaxed again in r²SCAN, in our DFT code, with steps from PET-MAD (96 atoms): 546 s on 8 vCPUs (AMD EPYC 9755).", "r²SCAN single points in our DFT code, with a search for lower electronic states (96 atoms): 150 s on 8 vCPUs (AMD EPYC 9755).", "the phases, bands and saddle relaxed again in PBEsol, in our DFT code, with steps from PET-MAD (96 atoms): 598 s on 8 vCPUs (AMD EPYC 9755).", "PBEsol single points in our DFT code, with a search for lower electronic states (96 atoms): 721 s on 8 vCPUs (AMD EPYC 9755).", "the phases, bands and saddle relaxed again in LDA, in our DFT code, with steps from PET-MAD (96 atoms): 508 s on 8 vCPUs (AMD EPYC 9755).", "LDA single points in our DFT code, with a search for lower electronic states (96 atoms): 707 s on 8 vCPUs (AMD EPYC 9755).", "HSE06 single points in our DFT code, with a search for lower electronic states (96 atoms): 66 s on one H100."]}